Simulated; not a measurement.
{"formula": "ScAu4In", "space_group": "C2/m", "property": "electric field gradients and quadrupole couplings", "method": {"name": "r²SCAN", "program": "dft", "known_error": "These runs use's own PAW data, which differ from the ground state's."}, "notes": ["The gradients are for atoms at rest. Vzz is the tensor's principal value of largest size. A coupling is the size of eQVzz/h, for the isotope's tabulated quadrupole moment Q (Stone, IAEA, INDC(NDS)-0833, 2021). A site's number counts its element's sites in the structure's order.", "Spin–orbit coupling is left out, which can move the gradients at and beside Au and In. In our tests it moved some heavy elements' by next to nothing, and Bi's in Bi₂Se₃ by over half."], "caution": "Some of these results are doubtful; see the notes after them.", "structure": {"cell": {"a": 9.283, "b": 3.714, "c": 6.963, "beta": 110.75}, "sites": [["Sc", "2a", 0, 0, 0], ["Au", "4i", 0.3351, 0, 0.6769], ["Au", "4i", 0.3354, 0, 0.1576], ["In", "2c", 0, 0, 0.5]], "relaxed_in": "r²SCAN", "starting_structure": "a calculated one from the Alexandria database"}, "values": {"sites": {"Sc": {"Vzz_1e21_V_per_m2": 2.23, "asymmetry": 0.27, "isotope": "45Sc", "quadrupole_coupling_size_MHz": 11.9, "highest_NQR_line_MHz": 2.52}, "Au1": {"Vzz_1e21_V_per_m2": -13.6, "asymmetry": 0.13, "Vzz_axis": "along its bonds to Au and In", "isotope": "197Au", "quadrupole_coupling_size_MHz": 180, "highest_NQR_line_MHz": 90.4}, "Au2": {"Vzz_1e21_V_per_m2": -12.6, "asymmetry": 0.09, "Vzz_axis": "along its bonds to Au and Sc", "isotope": "197Au", "quadrupole_coupling_size_MHz": 167, "highest_NQR_line_MHz": 83.8}, "In": {"Vzz_1e21_V_per_m2": 6.77, "asymmetry": 0.89, "isotope": "115In", "quadrupole_coupling_size_MHz": 126, "highest_NQR_line_MHz": 19.7}}}, "ground_state": {"method": "r²SCAN", "program": "dft", "energy_above_hull_meV_per_atom": 19, "magnetic_order": "none"}, "notes_on_the_results": {"notes": ["By Löwdin's projections in the DFT code, Au1's d orbitals hold 9.68 electrons, and dxy + dx²−y² − (dxz + dyz)/2 − dz² is +0.02, with z along the axis of Vzz; Au2's d orbitals hold 9.66 electrons, and dxy + dx²−y² − (dxz + dyz)/2 − dz² is +0.02, with z along the axis of Vzz. These counts move charge from anions to cations, so they compare only between sites with like neighbours, and to about 0.03 electron. A positive imbalance makes Vzz more positive, but uneven p orbitals, which aren't counted, often outweigh it.", "The gradient at Au1 and Au2 is less sure than the known error says. Those of linear gold(I) were 11 to 38% too small, and those of square-planar gold(III) up to 1.9 mm/s off, most of all where the measured one is near zero.", "At Sc and In, a coarser mesh of k-points may change the gradient by up to a quarter, or by 0.04 × 10²¹ V/m² where it is small.", "Where the asymmetry is near 1, Vzz's sign and axis say little."]}, "run_times": {"this_property": ["r²SCAN single point with electric field gradients (6 atoms, 3,840 k-points): 59 s on 16 vCPUs (Intel Xeon).", "r²SCAN single point with electric field gradients on a coarser k-mesh as a check (6 atoms, 1,728 k-points): 83 s on 4 vCPUs (Intel Xeon).", "r²SCAN single point (6 atoms, 945 k-points): 12 s on 16 vCPUs (AMD EPYC).", "Together these used 24 vCPU-minutes."]}}